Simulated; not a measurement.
{"property": "binding of a point defect to a dislocation", "host": "BP", "host_structure": "zinc-blende", "dislocation": "30° Shockley partial", "burgers_vector": "1/6⟨112⟩, 1.85 Å long", "line": "⟨110⟩", "glide_plane": "{111}", "core": "P core", "form": "glide set, with its core atoms paired along the line", "defect": "B vacancy", "series": ["Substitutes for B, and its vacancy, at the 30° Shockley partial (P core) in BP, by defect", "B vacancy at the dislocations of BP, by dislocation"], "definition": "The defect's energy in the perfect crystal less that at its best place found at the core, each over the same cell without it, so that a positive value means attraction. The defect is defined by the atoms added and removed, and may take any shape. The main value has the Fermi level at the middle of each method's own gap, and on each side the charge that HSE06 makes stable there, among those found. The cores' own bands keep their filling.", "cell": "A periodic cell of 576 atoms, 12.8 Å long along the line, has two straight dislocations of opposite sign, joined by a ribbon of intrinsic stacking fault. Each lies 15 Å from the nearest other, and the cell was strained to cancel its mean stress, except along the line. The two cores are chemically unlike, and can carry opposite charges, which shifts each one's electrostatic potential. One dislocation takes the defect.", "method": "Plane-wave PAW DFT in our DFT code, at 0 K, with no vibrations or spin–orbit coupling. Every run has a cutoff of 330 eV (the middle of its fade, and below the program's default for many elements) and Gaussian smearing of 0.01 eV. r²SCAN relaxed the structures, at its own lattice. The values in HSE06 and a dielectric-dependent r²SCAN hybrid (11.4% exact exchange, which is 1/ε∞ in r²SCAN) are single points on those. Each supercell's energy follows our DFT code's search for lower electronic states, magnetic ones included. The reference is a perfect supercell of 576 atoms with the same length along the line. Forces are under 0.02 eV/Å, at the k-point (¼, ¼, ¼). Charged cells have Kumagai and Oba's correction, with r²SCAN's static permittivity (a mean of 8.8), and the two cells are aligned by the potential at the atoms farthest from the cores. A charge counts only where our own test finds its carriers bound to the defect, and not spread through the cell or along a core. A carrier that only a hybrid's own relaxation would trap is missed.", "search": "At the core the learned potential PET-MAD made 68 relaxations, from unlike sites and from random leaps. At each charge of the main search another learned potential relaxed 48 starts. In 172 more in all, a neighbour had filled the vacancy. DFT relaxed 19 structures: the lowest of those and some sites picked for their strain or bonding, and at other charges its own lowest and some with a bond opened. The perfect crystal was searched likewise, with 6 in DFT.", "known_errors": "This kind of calculation missed its small check against measurements. In Si, r²SCAN binds neutral O 44% and neutral B 90% more strongly than measured, and neutral Au 53% more weakly, though measurements average over sites. A weaker check of sites, mostly against images of nitride alloys, passed with 9 of 10: in eight cases in GaN, AlN and diamond (four from one experiment) r²SCAN puts the solute on the observed side of the core, as its size alone would, and in GaN it picks the dislocation that gathers more Al, but not the one that gathers more Mg. Binding energies in other hosts, and the charge levels, are unchecked. In 15 repeats, a cell with 1.8 times the atoms changed r²SCAN's binding by 0.025 eV (3%) on average, and by up to 0.08 eV (20%) for a charged dopant in GaAs. In 5, a longer line changed it by 0.016 eV (1%) on average. In 29 random cases, two searches from different seeds, one twice as wide and neither with exchanges of atoms, gave main values within 0.05 eV in 25. For a vacancy and an interstitial in SiC they differed by 0.6 and 0.7 eV (19 and 66%). In 6 cases the energy at some charge differed by over 0.1 eV, so the other charges and the levels are less sure. On 67 bindings in 14 semiconductors, r²SCAN in VASP differed by 0.024 eV (2%) on average, and at most by 0.18 eV (43%), for Cu in InP. That leaves out five in which VASP ended in another spin state, and those in which it gave no value. In 58 tests of r²SCAN, PBEsol and RPBE on small cells, these settings gave forces within 0.5% of those at 600 eV with the default cores.", "doubts": ["A charged defect's binding here includes the electrostatic potential of a charged line, which depends on the distance to the other core, and in a real crystal on its screening."], "charge": {"at_the_core": -1, "in_the_perfect_crystal": 0}, "binding_energy_eV": {"r²SCAN": 1.9, "HSE06": 1.88, "dielectric-dependent r²SCAN hybrid": 1.86}, "agreement": "All find attraction. They span 0.04 eV, or 2% of their mean size.", "by_charge": {"+3": {"r²SCAN at the core": "leaves holes in a band", "r²SCAN in the perfect crystal": "not calculated"}, "+2": {"r²SCAN at the core": "not calculated", "r²SCAN in the perfect crystal": "4 P at 2.01–2.02 Å from the defect's middle, 1.0 μB, and metastable, as freeing carriers to a band gains 0.20 eV"}, "+1": {"r²SCAN at the core": "4 P at 1.95–2.04 Å from the defect's middle, 0.0 μB, but not stable while the clean core is neutral, so the core itself may hold these carriers", "r²SCAN in the perfect crystal": "4 P at 1.97 Å from the defect's middle, 0.0 μB, and metastable, as freeing carriers to a band gains 0.06 eV"}, "0": {"r²SCAN at the core": "4 P at 1.93–2.07 Å from the defect's middle, 1.0 μB", "r²SCAN in the perfect crystal": "4 P at 2.00 Å from the defect's middle, 3.0 μB", "binding_eV": {"r²SCAN": 1.49, "HSE06": 1.43}}, "−1": {"r²SCAN at the core": "4 P at 1.91–2.03 Å from the defect's middle, 0.0 μB", "r²SCAN in the perfect crystal": "4 P at 1.95 Å from the defect's middle, 2.0 μB", "binding_eV": {"r²SCAN": 1.96, "HSE06": 1.99}}, "−2": {"r²SCAN at the core": "4 P at 1.90–2.03 Å from the defect's middle, 1.0 μB", "r²SCAN in the perfect crystal": "4 P at 1.92–1.93 Å from the defect's middle, 1.0 μB", "binding_eV": {"r²SCAN": 2.07, "HSE06": 2.15}}, "−3": {"r²SCAN at the core": "4 P at 1.88–2.02 Å from the defect's middle, 0.0 μB, and metastable, as freeing carriers to a band gains 0.29 eV", "r²SCAN in the perfect crystal": "4 P at 1.91–1.92 Å from the defect's middle, 0.0 μB, and metastable, as freeing carriers to a band gains 0.35 eV"}}, "charge_levels": {"about": "Transitions between the charges that count, in eV above the perfect crystal's valence edge, so with no shallow, hydrogen-like ones. HSE06 has only the charges that r²SCAN makes stable, or nearly so, in or near its gap, at the core or in the crystal. The core's are given only within the window in which the clean core stays neutral, as judged by the clean array's bands and by opening a bond to trap two carriers.", "r²SCAN": {"crystal's_gap": 1.42, "in_the_perfect_crystal": {"0/−1": 0.76, "−1/−2": 1.29}, "window": [0.15, 1.15], "at_the_core": {"0/−1": 0.3}, "binding_eV_with_the_Fermi_level_at_the_window's_ends": [1.49, 1.96]}, "HSE06": {"crystal's_gap": 1.96, "in_the_perfect_crystal": {"0/−1": 1.1, "−1/−2": 1.61}, "window": [0.16, 1.68], "at_the_core": {"0/−1": 0.54, "−1/−2": 1.45}, "binding_eV_with_the_Fermi_level_at_the_window's_ends": [1.43, 2.15]}}, "by_place": {"about": "r²SCAN's binding at each unlike place that it relaxed, with the charge −3 there and in the perfect crystal. It leaves out 1 where the defect didn't hold that charge or the other dislocation changed, which may be lower.", "columns": ["x from the core's middle (Å)", "y", "the clean site's volume (% over the crystal's)", "nearest atoms", "binding (eV)"], "rows": [[-1.7, -0.1, 7.5, "4 P at 1.88–2.02 Å from the defect's middle", 2.12], [1.6, -0.1, 7.2, "4 P at 1.90–2.03 Å from the defect's middle", 2.08], [-1.8, 0.0, -0.1, "4 P at 1.68–2.02 Å from the defect's middle", 1.9], [-1.6, -0.1, 7.5, "4 P at 1.47–2.06 Å from the defect's middle", 1.88], [0.4, 2.5, 5.9, "4 P at 1.76–2.15 Å from the defect's middle", 1.63]]}, "structures_in_r²SCAN": {"about": "Of the main states. Atoms are given in Å from the middle of the defect, with z along the line, and at the core y normal to {111}. The crystal's nearest neighbours are 1.96 Å apart.", "clean_core": {"period_ang": 6.42, "in_6.42_ang_of_line": {"rings_of_3_4_5_or_7_atoms": {"5": 3}, "atoms_without_their_four_usual_neighbours": {"P bonded to 3 B and 1 P": 2}}, "shortest_and_longest_bonds_ang": {"B–P": [1.9, 2.08], "P–P": [2.35, 2.35]}, "least_and_greatest_bond_angle_deg": [92, 123]}, "at_the_core": {"ang_from_the_core's_middle": 1.7, "side": "level with its middle", "clean_site's_Voronoi_volume_percent_over_the_crystal's": 7.5, "clean_site's_neighbours": {"P": 4}, "electron's_potential_energy_at_the_clean_site_over_the_far_atoms'_eV": -0.69, "nearest_atoms": "4 P at 1.91–2.03 Å from the defect's middle", "ang_off_its_site": 0.0, "host_atoms_that_moved_over_0.3_bonds": 0, "moment_added_to_the_cell_muB": 0.0, "charge_correction_eV": 0.11, "atoms": ["P 1.56 -0.72 -0.82", "P -1.00 -0.56 1.55", "P 0.25 1.89 0.49", "P -1.02 -0.76 -1.58", "B -0.73 2.55 -1.17", "B 1.59 -2.65 -0.35", "B -2.80 0.00 -1.47", "B -0.12 -0.03 -3.16", "B -1.10 -2.59 1.46", "B -0.15 0.04 3.25", "B -2.82 0.03 1.72", "P -0.22 -3.32 -0.17", "B 3.34 -0.01 -0.61", "P 0.17 1.92 -2.80", "B -0.74 2.66 1.99", "B -1.14 -2.69 -1.76", "B 2.12 2.58 0.70", "P -2.63 1.97 -1.29"]}, "in_the_perfect_crystal": {"nearest_atoms": "4 P at 2.00 Å from the defect's middle", "ang_off_its_site": 0.0, "host_atoms_that_moved_over_0.3_bonds": 0, "moment_added_to_the_cell_muB": 3.0, "relaxation_volume_from_the_cell's_pressure_ang3": 0.0, "atoms": ["P 0.94 -0.67 1.63", "P 0.94 -0.67 -1.63", "P 0.00 2.00 0.00", "P -1.88 -0.67 0.00", "B 0.00 0.00 3.20", "B 0.00 0.00 -3.20", "B 1.85 2.61 0.00", "B 2.78 0.00 -1.60", "B -0.93 2.61 -1.60", "B -2.77 0.00 1.60", "B 2.78 0.00 1.60", "B -0.93 2.61 1.60", "B 0.92 -2.62 1.60", "B -2.77 0.00 -1.60", "B -1.85 -2.62 0.00", "B 0.92 -2.62 -1.60"]}}, "run_times": ["r²SCAN relaxation of the host alone in the dipole's cell, with a search for lower electronic states, in our DFT code (576 atoms): 23 s on one H100.", "a search of a defect's sites and shapes, with the learned potential PET-MAD, 2 runs (576 atoms): 253 to 476 s each on 16 vCPUs (AMD EPYC 9755).", "r²SCAN relaxation of the defect in the dipole's cell, with a search for lower electronic states, in our DFT code, 19 runs (575 atoms): 20 to 91 s each on one H100.", "relaxations with a learned potential, and not DFT, 26 runs (575 atoms): 2 to 16 s each on one shared H100.", "HSE06 single point of the defect in the dipole's cell, with a search for lower electronic states, in our DFT code, 5 runs (575 atoms): 35 to 193 s each on one H100.", "HSE06 single point of the host alone in the dipole's cell, with a search for lower electronic states, in our DFT code (576 atoms): 33 s on one H100.", "r²SCAN relaxation of carriers that the clean core traps, in the dipole's cell, with a search for lower electronic states, in our DFT code, 2 runs (576 atoms): 20 to 26 s each on one H100.", "HSE06 single point of carriers that the clean core traps, in the dipole's cell, with a search for lower electronic states, in our DFT code (576 atoms): 36 s on one H100.", "dielectric-dependent r²SCAN hybrid single point of the defect in the dipole's cell, with a search for lower electronic states, in our DFT code (575 atoms): 449 s on one H100.", "dielectric-dependent r²SCAN hybrid single point of the host alone in the dipole's cell, with a search for lower electronic states, in our DFT code (576 atoms): 44 s on one H100.", "r²SCAN relaxation of the host alone in the perfect supercell, with a search for lower electronic states, in our DFT code (576 atoms): 20 s on one H100.", "r²SCAN relaxation of the defect in the perfect supercell, with a search for lower electronic states, in our DFT code, 6 runs (575 atoms): 21 to 120 s each on one H100.", "HSE06 single point of the defect in the perfect supercell, with a search for lower electronic states, in our DFT code, 6 runs (575 atoms): 36 to 250 s each on one H100.", "HSE06 single point of the host alone in the perfect supercell, with a search for lower electronic states, in our DFT code (576 atoms): 32 s on one H100.", "dielectric-dependent r²SCAN hybrid single point of the defect in the perfect supercell, with a search for lower electronic states, in our DFT code (575 atoms): 59 s on one H100.", "dielectric-dependent r²SCAN hybrid single point of the host alone in the perfect supercell, with a search for lower electronic states, in our DFT code (576 atoms): 41 s on one H100."]}